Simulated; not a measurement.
{"formula": "Sr4LaMn5O13", "space_group": "P2/m", "property": "Bader charges", "method": {"name": "r²SCAN+U (U = 1.7 eV on Mn), with Bader's analysis of the density", "program": "our DFT code", "known_error": "In our tests on over 100 crystals, our DFT code's and VASP's mean charges of an element differed by 0.01 e in the median, and by about 0.3 e at most, in perchlorates, where our DFT code's match a calculation with all the electrons."}, "notes": ["Sites are numbered by element in the order of the structure's list, and are given only where an element's atoms differ by 0.05 e or more.", "A Bader charge is not an oxidation state: in a salt it's usually smaller, and in an alloy it also counts how the atoms share the space.", "Our own script averages the atoms' charges, and gives any maximum of the density on a bond between two like atoms of a non-metal or metalloid to those atoms.", "The remaining notes are on the crystal's structure and ground state.", "In our tests on oxides, the gap in r²SCAN with a U missed measured ones by 0.5 eV on average, and was about as often too wide as too narrow.", "r²SCAN+U can choose the wrong magnetic order, or give one to a crystal that really has none.", "With a U, an order of the d orbitals can distort a crystal far more than it really does."], "caution": "The crystal's structure or ground state is in some doubt; see the notes after the results.", "values": {"mean_charges_e": {"Sr": 1.6, "La": 2.16, "Mn": 1.74, "O": -1.33}, "charges_of_unlike_sites_e": {"Mn1": 1.84, "Mn2": 1.72, "Mn3": 1.72}, "mean_basin_volumes_Å3": {"Sr": 15.4, "La": 18.0, "Mn": 8.9, "O": 12.5}}, "structure": {"cell": {"a": 8.631, "b": 3.81, "c": 8.735, "beta": 91.47}, "sites": [["Sr", "2m", 0.2242, 0, 0.6221], ["Sr", "2m", 0.381, 0, 0.2228], ["La", "1a", 0, 0, 0], ["Mn", "1h", 0.5, 0.5, 0.5], ["Mn", "2n", 0.0945, 0.5, 0.312], ["Mn", "2n", 0.3086, 0.5, 0.912], ["O", "1g", 0.5, 0, 0.5], ["O", "2m", 0.0811, 0, 0.3288], ["O", "2m", 0.3171, 0, 0.9279], ["O", "2n", 0.0982, 0.5, 0.7937], ["O", "2n", 0.1937, 0.5, 0.0991], ["O", "2n", 0.2842, 0.5, 0.4307], ["O", "2n", 0.4275, 0.5, 0.7362]], "relaxed_in": "r²SCAN+U (U = 1.7 eV on Mn)", "starting_structure": "a calculated one from the Materials Project"}, "ground_state": {"method": "r²SCAN+U", "program": "our DFT code", "energy_above_hull_meV_per_atom": 14, "magnetic_order": "antiferromagnetic", "kind_of_order_is_decided_in_this_method": false}, "notes_on_the_results": {"notes": ["The remaining notes are on the crystal's structure and ground state.", "The crystal's relaxation began in space group P4_2/m with 46 atoms in the primitive cell, and didn't keep that symmetry.", "Against the structure on which the magnetic orders were first compared, the lowest one's relaxation strains the crystal by up to 1.5% and shifts atoms by up to 0.10 Å.", "The magnetic order is in doubt, since the runs that ranked the orders may have filled the orbitals differently."]}, "run_times": {"this_property": ["Our DFT code, r²SCAN+U single point with Bader charges (92 atoms, 45 k-points, spin-polarised): 9.7 min on 16 vCPUs (Intel Xeon)."]}}